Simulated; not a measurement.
{"formula": "In4Sn3O12", "space_group": "P1", "property": "vacancy", "of": {"defect": "In vacancy", "site": ["In", "1a", 0.0924, 0.5525, 0.2547], "charge": 0}, "method": {"name": "r²SCAN supercell, relaxed in a fixed cell", "program": "dft", "known_error": "In 25 pure metals the vacancy's energy was 0.3 eV from the measured one on average and up to 1.1 eV off, and five vacancies other than O's in compounds with a gap were 0.2 to 1.1 eV too low; no alloy or metallic compound was checked, and of magnetic compounds only two oxides, whose O vacancies were 0.3 and 0.9 eV too high."}, "notes": ["It is in a supercell of 114 atoms that repeats every 11.4 Å.", "In the compound the chemical potential of In is at most its element's, and wherever it is lower, the vacancy costs less by as much.", "Only the neutral defect was calculated, though in a crystal with a gap a charged one may cost less.", "An element's sites are numbered in the order in which the structure lists them.", "The values leave out spin–orbit coupling.", "The remaining notes are on the crystal's structure and ground state.", "The gap of an oxide of Zn, Cd, In or tetravalent Sn in r²SCAN is often half the real one."], "values": {"formation_energy_with_its_atom_put_in_its_element_eV": 7.88, "the_same_with_no_atom_moved_eV": 10.49, "element_as": "tetragonal In (space group I4/mmm)", "change_of_net_moment_muB": 1.0}, "structure": {"cell": {"a": 6.184, "b": 6.242, "c": 6.273, "alpha": 99.47, "beta": 99.46, "gamma": 99.46}, "sites": [["In", "1a", 0, 0, 0], ["In", "1a", 0.0924, 0.5525, 0.2547], ["In", "1a", 0.5343, 0.2897, 0.18], ["In", "1a", 0.7058, 0.8153, 0.4666], ["Sn", "1a", 0.2558, 0.0831, 0.5444], ["Sn", "1a", 0.3968, 0.6902, 0.8627], ["Sn", "1a", 0.7922, 0.3746, 0.7243], ["O", "1a", 0.0781, 0.5859, 0.9063], ["O", "1a", 0.2159, 0.2647, 0.294], ["O", "1a", 0.3022, 0.7595, 0.5544], ["O", "1a", 0.3403, 0.0032, 0.9568], ["O", "1a", 0.4521, 0.373, 0.7511], ["O", "1a", 0.478, 0.6252, 0.1739], ["O", "1a", 0.574, 0.105, 0.4609], ["O", "1a", 0.7147, 0.7684, 0.8058], ["O", "1a", 0.8106, 0.2736, 0.0248], ["O", "1a", 0.8144, 0.4975, 0.4479], ["O", "1a", 0.9856, 0.1179, 0.6822], ["O", "1a", 0.9841, 0.8667, 0.2874]], "relaxed_in": "r²SCAN", "starting_structure": "a calculated one from the Materials Project"}, "ground_state": {"method": "r²SCAN", "program": "dft", "energy_above_hull_meV_per_atom": 40, "magnetic_order": "none"}, "notes_on_the_results": {"notes": ["Of the sites that DFT relaxed, the cheapest is In2.", "Relaxing moves the nearest atoms: 7 O by between 0.48 Å inwards and 0.29 Å outwards. That counts only the distance from the site, and the whole move is up to 1.19 Å. The distances that shorten by 0.4 Å or more, to under 3.6 Å, are 1 O–O from 3.16 to 1.32 Å, 2 O–Sn from 2.70 to 2.23 Å, 1 In–O from 4.05 to 3.16 Å, 1 O–Sn from 3.95 to 3.14 Å, 1 O–Sn from 4.17 to 3.25 Å, 1 O–O from 3.74 to 3.15 Å and 1 more, which may include new bonds.", "The crystal's gap in r²SCAN is 1.79 eV, and the vacancy leaves 1.0 electrons in it, about 0.5 eV above the valence band. Further filled levels lie up to about 0.3 eV above the valence band.", "A learned potential (PET-OMat) gave DFT its first guesses. It also pushed the atoms around this vacancy to look for other minima, and the lowest that it reached in that way led DFT to the form that counts. Such a search can miss a still lower one. 12 further starting structures for DFT, on three of the sites, had a new bond between two of the vacancy's anions. Those gave no clearly lower form. Also relaxed: In1 from a pushed guess, 0.06 eV higher (its largest move is O's 0.98 Å, its shortest new contact is O–O at 1.32 Å and its highest filled level lies about 0.5 eV above the valence band); In3 from a pushed guess, 0.27 eV higher (its largest move is O's 0.95 Å, its shortest new contact is O–O at 1.32 Å and its highest filled level lies about 0.3 eV above the valence band); In4 from a pushed guess, 0.28 eV higher (its largest move is O's 1.03 Å and its shortest new contact is O–O at 1.32 Å); In1 from a starting structure with bonded anions, 0.81 eV higher; In2 from a starting structure with bonded anions, 0.81 eV higher; In3 from a starting structure with bonded anions, 0.97 eV higher; In1 from a starting structure with bonded anions, 1.41 eV higher; In3 from a starting structure with bonded anions, 1.56 eV higher; In3 from a starting structure with bonded anions, 1.59 eV higher; In1 from a starting structure with bonded anions, 1.67 eV higher; In3 from its first guess, 1.70 eV higher; In3 from a starting structure with bonded anions, 1.75 eV higher; and 7 more."]}, "run_times": {"this_property": ["The learned potential PET-OMat, relaxations of a supercell with a vacancy (113 atoms, 4 defect positions): 5.3 min on 16 vCPUs (AMD EPYC).", "r²SCAN relaxation in a fixed cell, 47 runs (4 k-points): from 45 s (113 atoms, 6 steps) to 4.1 min (113 atoms, spin-polarised, 15 steps) on 16 vCPUs (AMD EPYC), summing to 88 min.", "r²SCAN single point, 59 runs (113 atoms, spin-polarised): from 33 s (4 k-points) to 2.5 min (12 k-points) on 16 vCPUs (AMD EPYC), summing to 62 min.", "r²SCAN single point, 2 runs (19 atoms): 14 s (24 k-points) and 32 s (72 k-points) on 4 vCPUs (AMD EPYC).", "Together these used 41 vCPU-hours.", "Its runs, timed or not, include those on the perfect crystal, but not any shared ones behind its element's energy."]}}